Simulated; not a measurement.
{"formula": "Sr2Ca6Mg", "space_group": "P-6m2", "property": "plasma frequency and Fermi velocity", "method": {"name": "r²SCAN", "program": "The DFT code and BoltzTraP2 26.3.1", "known_error": "In our tests on 28 metals, its plasma frequencies missed the measured ones by 13% in the median and were mostly too high, most of all in the magnets Fe and FeSn, at 1.7 and 2.6 times the measured."}, "notes": ["BoltzTraP2 interpolated the bands from 168 irreducible k-points. The sums over the Fermi surface are at 300 K, without spin–orbit coupling. The plasma frequency is Drude's, unscreened. All electrons are taken to have one mean free path λ, which isn't calculated. Correlations that make electrons heavier are left out.", "These are the figures of the magnetic order that is given, and can change much with that order."], "caution": "The crystal's structure or ground state is in some doubt; see the notes after the results.", "structure": {"cell": {"a": 3.985, "c": 28.894}, "sites": [["Sr", "2g", 0, 0, 0.3203], ["Ca", "2g", 0, 0, 0.0914], ["Ca", "2h", "1/3", "2/3", 0.2023], ["Ca", "2h", "1/3", "2/3", 0.4359], ["Mg", "1c", "1/3", "2/3", 0]], "relaxed_in": "r²SCAN", "starting_structure": "a calculated one from the Alexandria database"}, "values": {"plasma_frequency_eV": 1.88, "rms_fermi_velocity_1e5_m_per_s": 2.71, "resistivity_times_mean_free_path_1e-16_ohm_m2": 42.9, "lowest_plasma_frequency_eV": 1.83, "highest_plasma_frequency_eV": 1.9, "resistivity_times_mean_free_path_along_best_axis_1e-16_ohm_m2": 37.8, "resistivity_times_mean_free_path_along_worst_axis_1e-16_ohm_m2": 58.6}, "ground_state": {"method": "r²SCAN", "program": "dft", "energy_above_hull_meV_per_atom": 89, "magnetic_order": "ferrimagnetic", "kind_of_order_is_decided_in_this_method": false}, "notes_on_the_results": {"notes": ["The plasma frequency is 1.90 eV in the ab plane and 1.83 along c, with a root mean square of 1.88.", "The resistivity times λ is 37.8 × 10⁻¹⁶ Ω m² in the ab plane and 58.6 along c, with a harmonic mean of 42.9.", "The mean plasma frequency is 1.55 eV for the majority spin and 1.07 eV for the minority spin, which add in squares. In these sums the two spins have 0.44 and 0.37 states per eV and atom, with root-mean-square velocities of 3.03 and 2.27 × 10⁵ m/s. With one relaxation time, the current's spin polarisation is 36%, in favour of the majority spin.", "The remaining notes are on the crystal's structure and ground state.", "The magnetic order is undecided, since a rougher run with opposed spins, which are slight within the atomic spheres, ended near or below parallel spins and wasn't followed up. DFT often gives a metal weak moments that the real one lacks, so this one's may not be real."]}, "run_times": {"this_property": ["r²SCAN single point with band energies, 5 runs (9 atoms, 294 k-points, spin-polarised): from 2.0 min (bands at 38 k-points) to 4.2 min (bands at 320 k-points) on 16 vCPUs (Intel Xeon), summing to 16 min.", "BoltzTraP2, band interpolation and Boltzmann transport, 3 runs (9 atoms): from 4 s (22 bands, 38 irreducible k-points) to 6 s (22 bands, 168 irreducible k-points) on 4 vCPUs (Intel Xeon), summing to 14 s.", "Together these used 4.3 vCPU-hours."]}}